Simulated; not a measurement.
{"formula": "Ca3Cu2Si4O14", "space_group": "C2/c", "property": "band gap and magnetic moments under pressure", "method": {"name": "r²SCAN, from cells of slightly less and more volume with the shape and atoms relaxed, at 0 K", "program": "dft", "known_error": "In our tests of r²SCAN on nine mostly stiff crystals without moments, the gap's dE/d ln V was on average 1.0 eV from the measured one and its dE/dP 7 meV per GPa, though a soft crystal's error per GPa can be many times that, and those tests say nothing of a magnet's slopes."}, "notes": ["The remaining notes are on the crystal's structure and ground state.", "r²SCAN can choose the wrong magnetic order, or give one to a crystal that really has none."], "caution": "Some of these results are doubtful; see the notes after them.", "values": {"gap_slope_with_pressure_meV_per_GPa": null, "gap_slope_with_log_volume_eV": null, "least_direct_gap_slope_with_log_volume_eV": null, "log_moment_slope_with_log_volume": null, "hydrostatic_bulk_modulus_GPa": null}, "structure": {"cell": {"a": 16.977, "b": 7.462, "c": 10.02, "beta": 121.68}, "sites": [["Ca", "4e", 0, 0.3404, 0.25], ["Ca", "8f", 0.1952, 0.0278, 0.452], ["Cu", "4a", 0, 0, 0], ["Cu", "4e", 0, 0.7876, 0.25], ["Si", "8f", 0.1228, 0.3205, 0.6467], ["Si", "8f", 0.1807, 0.3005, 0.1641], ["O", "8f", 0.0511, 0.3959, 0.6924], ["O", "8f", 0.0588, 0.0392, 0.7099], ["O", "8f", 0.0777, 0.1954, 0.4911], ["O", "8f", 0.1167, 0.1609, 0.0314], ["O", "8f", 0.164, 0.5086, 0.096], ["O", "8f", 0.1831, 0.2981, 0.3263], ["O", "8f", 0.2137, 0.2362, 0.8053]], "relaxed_in": "r²SCAN", "starting_structure": "a calculated one from the Materials Project"}, "ground_state": {"method": "r²SCAN", "program": "dft", "energy_above_hull_meV_per_atom": 49, "band_gap_eV": 0.81, "magnetic_order": "ferrimagnetic"}, "notes_on_the_results": {"notes": ["Under pressure the structure rearranges, with atoms moving by up to 0.16 Å, so the numbers that follow may be far off, and don't count as results. With 2% less and more volume (steps of 0.02 in ln V), and the shape and atoms relaxed, in the same magnetic order, the pressure changes by +1.37 and −1.25 GPa, which is a bulk modulus of 65.5 GPa. Each 1% of volume changes a by 0.83%, b by −0.11% and c by 0.24%, and the angles too. The r²SCAN gap changes by +21 meV when squeezed and by +92 meV when stretched. Those make no single slope. The squeezed side alone gives a dE/d ln V of −1.07 eV and the stretched side 4.61, and neither counts as a result. The least direct gap changes by −29 meV when squeezed and by +16 meV when stretched. Those make no single slope. The squeezed side alone gives a dE/d ln V of 1.47 eV and the stretched side 0.80, and neither counts as a result. The moments are too weak for a slope, at 0.034 μB per atom. From the squeezed cell to the stretched one, the integral of the spin density's size is 0.042, 0.034 and 0.000 μB per atom.", "In this method a strain lowers the structure's energy, so it is mechanically unstable, and these results are for it with its symmetry kept.", "The remaining notes are on the crystal's structure and ground state.", "Where a spin is spread over several atoms, as here, the gap in r²SCAN was typically about half of HSE06's in our tests."]}, "run_times": {"this_property": ["r²SCAN relaxation in a fixed cell, 11 runs (46 atoms, 72 k-points, spin-polarised): from 68 s (7 steps) to 5.5 min (6 steps) on 16 vCPUs, summing to 32 min.", "r²SCAN single point with band energies, 3 runs (46 atoms): from 12 s (45 k-points, bands at 28 k-points) to 89 s (72 k-points, bands at 28 k-points, spin-polarised) on 16 vCPUs, summing to 2.7 min.", "Together these used 9.2 vCPU-hours."]}}